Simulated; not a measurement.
{"formula": "CdUMoO6", "space_group": "P4_2nm", "property": "refractive index and optical absorption", "method": {"name": "r²SCAN+U by independent particles, moved to HSE06's gap, without excitons, local fields, phonons or spin–orbit coupling", "program": "dft", "known_error": "We have no test on magnets, and in our tests on 54 other crystals with direct gaps over 1.2 eV, it missed the refractive index measured below the gap by 3% on average."}, "notes": ["Spin–orbit coupling, which is left out, may change the gap and this spectrum.", "The onsets share the error of HSE06's gap. In our one test on a magnet of a 4d or 5d metal HSE06's gap was about 2 eV wider than the measured one, and in 44 magnetic insulators of 3d metals it missed by 0.7 eV on average.", "The remaining notes are on the crystal's structure and ground state.", "The gap in r²SCAN+U may be too narrow, but a U on Mo or W can also open a gap in a crystal that is really a metal.", "r²SCAN+U can choose the wrong magnetic order, or give one to a crystal that really has none."], "caution": "Some of these results are doubtful; see the notes after them.", "structure": {"cell": {"a": 4.895, "c": 9.999}, "sites": [["Cd", "2a", 0, 0, 0], ["U", "2a", 0, 0, 0.3308], ["Mo", "2a", 0, 0, 0.6617], ["O", "4c", 0.1799, 0.1799, 0.5031], ["O", "4c", 0.203, 0.203, 0.8189], ["O", "4c", 0.2131, 0.2131, 0.1804]], "relaxed_in": "r²SCAN+U (U = 1 eV on uranium and 2.7 eV on Mo)", "starting_structure": "a calculated one from the Alexandria database"}, "values": {"refractive_index_at_long_wavelengths": 2.45, "electronic_permittivity": 5.99, "refractive_index_at_589_nm": 2.94, "refractive_index_at_589_nm_by_polarisation": {"across c": 2.97, "along c": 2.92}, "birefringence_at_long_wavelengths": 0.126, "birefringence_at_589_nm": 0.05, "abbe_number": null, "onset_of_direct_absorption_at_1_per_μm_eV": 1.9, "onset_above_band_gap_eV": 0.34, "onset_of_direct_absorption_at_10_per_μm_eV": 2.06, "direct_absorption_at_589_nm_per_μm": 11, "efficiency_of_an_ideal_solar_cell_0.5_μm_thick_by_direct_absorption_percent": 22.5}, "ground_state": {"method": "r²SCAN+U", "program": "dft", "energy_above_hull_meV_per_atom": 85, "magnetic_order": "ferromagnetic"}, "notes_on_the_results": {"notes": ["Every transition is moved up by 0.84 eV, which makes the least direct gap 1.61 eV, as in HSE06. The band gap in HSE06 is 1.56 eV, and without phonons nothing is absorbed between the two.", "The transition across r²SCAN+U's least direct gap, at A, is forbidden or nearly so: its Kane energy 2|p|²/m is under 0.01 eV. The first transition at that point whose mean Kane energy is 1 eV or more lies 2.99 eV higher.", "Some polarisation reaches 1 per μm at 1.83 eV, and at 1.92 eV all of them do, a spread of 0.09 eV. By axis, it is first reached at 1.83 eV across c and 1.92 eV along c.", "Up to 9 eV, the mean ε₂, smoothed by 0.1 eV, has 6 peaks, of which the lowest in energy and the most prominent are 4.7 at 2.3 eV, 4.6 at 5.4 eV, 5.0 at 6.8 eV and 4.6 at 8.1 eV.", "Light of 589 nm lies above the direct gap, so the index there is the real part of a complex one, which we haven't tested and which can change fast with the wavelength. The mean index doesn't rise from 656 nm to 486, where it is 2.91 and 1.94, so it has no Abbe number.", "Sunlight (AM1.5G) offers 26.9 mA/cm² above the band gap of 1.56 eV, of which a film 500 nm thick on a mirror, with no reflection at its front, absorbs 19.5. With only the radiative loss of a perfect absorber with that gap, a film's efficiency would be 22.5%. That is as uncertain as the absorption near the edge.", "The shift exceeds the gap that it corrects, so the strength of the absorption near the edge is uncertain. Where that absorption is strong, the index is uncertain too, even at long wavelengths. In a magnet one shift for all transitions is crude, and those within an ion's own shell, which colour many such crystals, are missing. With uranium, spin–orbit coupling could lower the edge by anything from almost nothing to about 1.2 eV, and no value from this spectrum is corrected for that. If p, d or f levels of uranium form a band edge, spin–orbit coupling mixes them, which can brighten a weak or forbidden transition, though not one that parity forbids, and can shrink the spread between polarisations. r²SCAN+U misplaces the f levels of uranium, so the transitions from or to them are unreliable.", "HSE06 can hold up moments and open a false gap in a compound of a 4d or 5d metal that is really a metal, as many ruthenates and molybdates are."]}, "run_times": {"this_property": ["HSE06 single point with band energies, 2 runs (18 atoms, 75 k-points, bands at 7 k-points, spin-polarised): 7.9 to 8.1 min each on 16 vCPUs (Intel Xeon).", "PBEsol+U single point, 2 runs (18 atoms, 18 k-points, spin-polarised): 20 to 25 s each on 4 vCPUs (Intel Xeon).", "PBEsol+U search for the lowest filling of the orbitals (18 atoms, 18 k-points, spin-polarised, light settings): 1.7 min on 4 vCPUs (Intel Xeon).", "r²SCAN+U single point with independent-particle optics, 2 runs (18 atoms, 256 k-points, spin-polarised): 80 s (1 k-point for the optics, 58 empty bands) and 9.2 min (87 empty bands, k·p interpolation between the k-points) on 16 vCPUs (Intel Xeon).", "Together these used 7.2 vCPU-hours."]}}